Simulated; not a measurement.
{"formula": "Sr4MnF10", "space_group": "I4/m", "property": "relaxed structure and formation energy", "method": {"name": "r²SCAN+U (U = 1.7 eV on Mn)", "program": "dft", "known_error": "On oxides and halides with a U in our tests, it missed measured formation enthalpies by 0.03 eV per atom and volumes by 1% on average. Its competing phases and elements may have used any of our builds. Put on one zero, their energies agreed within 0.13 meV per atom in nine of ten, but about one magnetic run in fifty ended in another state."}, "notes": ["A learned potential took the relaxation's first steps, and DFT finished it. No distortion of lower symmetry was looked for, except any that an order of spins or orbitals brings, so the crystal may be unstable against one.", "The hull is built from a list of measured and predicted phases of these elements, in the same method. Most of those were relaxed by a learned potential and then loosely by DFT, which in a few left the potential's cell as it was.", "The energies of the metals with a U, and of O₂, F₂ and Cl₂, each have a shift that is fitted to measured formation enthalpies.", "In our tests on fluorides of Cr and Co, the method favoured the metal's higher valence by about 0.2 eV per metal atom, which bears on the energy above the hull.", "A label such as F1 counts that element's sites, in the structure's order.", "The formation energy is relative to fcc Sr (ferromagnetic in r²SCAN, unlike the real metal; the moments lower that metal by about 8 meV per Sr atom), Mn's fitted energy and F₂'s fitted energy.", "Our list of phases has no other structure of this formula, so none was compared.", "In our tests on five chlorides and bromides, the gap in r²SCAN with a U was up to 1.5 eV too narrow. We have tested no fluoride, whose gap may be several eV too narrow.", "r²SCAN+U can choose the wrong magnetic order, or give one to a crystal that really has none."], "caution": "Some of these results are doubtful; see the notes after them.", "structure": {"cell": {"a": 8.957, "c": 5.677}, "sites": [["Sr", "8h", 0.2035, 0.3988, 0], ["Mn", "2a", 0, 0, 0], ["F", "4d", 0, 0.5, 0.25], ["F", "16i", 0.0956, 0.1896, 0.2362]], "relaxed_in": "r²SCAN+U (U = 1.7 eV on Mn)", "before_relaxation": {"source": "a calculated one from the Alexandria database", "space_group": "I4/m", "cell": {"a": 9.068, "c": 5.747}, "sites": [["Sr", "8h", 0.2035, 0.3989, 0], ["Mn", "2a", 0, 0, 0], ["F", "4d", 0, 0.5, 0.25], ["F", "16i", 0.0959, 0.1899, 0.2366]]}}, "values": {"formation_energy_eV_per_atom": -3.959, "energy_above_hull_meV_per_atom": 35, "band_gap_eV": 5.44, "gap_is_direct": false, "least_direct_gap_eV": 5.52, "density_g_per_cm3": 4.34, "volume_Å3_per_atom": 15.18, "magnetic_order": "ferromagnetic", "kind_of_order_is_decided_in_this_method": false, "net_moment_μB_per_formula_unit": 5.0, "dimensions_of_bonding": 3, "is_polar": false, "nearest_neighbours_Å": {"Mn–F": 2.33, "Sr–F": 2.47}, "neighbours": {"Sr": "8 F (2 at 2.47, 2 at 2.48 and 4 at 2.50 Å) [SrF₈ cube]", "Mn": "8 F at 2.33 Å [MnF₈ cube]", "F1": "4 Sr at 2.48 Å", "F2": "1 Mn at 2.33 Å and 3 Sr (1 at 2.47 and 2 at 2.50 Å)"}, "shortest_distances_of_other_pairs_Å": {"Sr–Sr": 3.97, "Sr–Mn": 3.99}, "lowest_mixture_of_other_formulas": [{"formula": "SrF2", "space_group": "Fm-3m", "share_of_atoms": 0.8, "formation_energy_eV_per_atom": -4.254, "structure_is_from": "the Materials Project"}, {"formula": "MnF2", "space_group": "P4_2/mnm", "share_of_atoms": 0.2, "formation_energy_eV_per_atom": -2.953, "structure_is_from": "the Materials Project"}], "energy_above_that_mixture_meV_per_atom": 35}, "notes_on_the_results": {"notes": ["The lowest orders that were compared lie within 1 meV per magnetic atom of each other, so in this method the crystal would order only below about 10 K, if at all, unless other pairs of spins couple more strongly.", "Through its 8 F, Sr shares edges with 9 Sr and 3 Mn. Through its 8 F, Mn shares edges with 12 Sr.", "The relaxed crystal is itself among the listed phases, one from Alexandria.", "The magnetic order is undecided, since the lowest states are too close to rank with confidence.", "The gap depends on the order: in r²SCAN+U and on the same k-points, another state, with opposed spins and no net moment, has a gap that is 0.24 eV wider.", "Occupations of the d shells' natural orbitals, out of 1 for each spin, with U = 1.7 eV on Mn: Mn, majority 1.00 × 5 and minority 0.04 × 3, 0.01 × 2.", "The band gap is indirect, from the zone-boundary point k = (1, 0, 0) to Γ. Both edges of the gap belong to the majority spin. The least direct gap within one spin lies at Γ. Here k is in the reciprocal axes of the conventional cell."]}, "run_times": {"relaxation_and_ground_state": ["The learned potential PET-OMat, first guess at the structure, which DFT may not use (15 atoms): 11 s on 4 vCPUs (Intel Xeon).", "r²SCAN+U single point, 5 runs (spin-polarised): from 5 s (15 atoms, 45 k-points, light settings) to 10 s (30 atoms, 24 k-points, light settings) on 4 vCPUs (AMD EPYC), summing to 37 s.", "r²SCAN+U single point, 5 runs (spin-polarised): from 9 s (30 atoms, 24 k-points, light settings) to 51 s (30 atoms, 128 k-points) on 16 vCPUs (AMD EPYC), summing to 97 s.", "r²SCAN+U relaxation (15 atoms, 45 k-points, spin-polarised, 4 steps): 7 s on 16 vCPUs (AMD EPYC).", "r²SCAN+U single point with band energies, 2 runs (15 atoms, 256 k-points, spin-polarised): 13 s (bands at 6 k-points) and 17 s (bands at 42 k-points) on 16 vCPUs (AMD EPYC).", "Together these used 39 vCPU-minutes."]}}